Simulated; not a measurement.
{"formula": "Cs3Mg2CdF9", "space_group": "P-3m1", "property": "Bader charges", "method": {"name": "r²SCAN, with Bader's analysis of the density", "program": "our DFT code", "known_error": "In our tests on over 100 crystals, our DFT code's and VASP's mean charges of an element differed by 0.01 e in the median, and by about 0.3 e at most, in perchlorates, where our DFT code's match a calculation with all the electrons."}, "notes": ["Sites are numbered by element in the order of the structure's list, and are given only where an element's atoms differ by 0.05 e or more.", "A Bader charge is not an oxidation state: in a salt it's usually smaller, and in an alloy it also counts how the atoms share the space.", "Our own script averages the atoms' charges, and gives any maximum of the density on a bond between two like atoms of a non-metal or metalloid to those atoms.", "The remaining notes are on the crystal's structure and ground state.", "The gap of a halide in r²SCAN is typically 25 to 35% too narrow, by our tests."], "values": {"mean_charges_e": {"Cs": 0.91, "Mg": 1.8, "Cd": 1.49, "F": -0.87}, "charges_of_unlike_sites_e": {"F1": -0.9, "F2": -0.85}, "mean_basin_volumes_Å3": {"Cs": 28.2, "Mg": 4.8, "Cd": 14.0, "F": 14.0}}, "structure": {"cell": {"a": 6.039, "c": 7.413}, "sites": [["Cs", "1a", 0, 0, 0], ["Cs", "2d", "1/3", "2/3", 0.3355], ["Mg", "2d", "1/3", "2/3", 0.8442], ["Cd", "1b", 0, 0, 0.5], ["F", "3e", 0.5, 0, 0], ["F", "6i", 0.176, 0.824, 0.6806]], "relaxed_in": "r²SCAN", "starting_structure": "a calculated one from the Alexandria database"}, "ground_state": {"method": "r²SCAN", "program": "our DFT code", "energy_above_hull_meV_per_atom": 26, "magnetic_order": "none"}, "run_times": {"this_property": ["Our DFT code, r²SCAN single point with Bader charges (15 atoms, 144 k-points): 18 s on 4 vCPUs (Intel Xeon)."]}}